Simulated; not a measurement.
{"formula": "Tl2SeCl2F4", "space_group": "I4/mmm", "property": "Bader charges", "method": {"name": "r²SCAN, with Bader's analysis of the density", "program": "our DFT code", "known_error": "In our tests on over 100 crystals, our DFT code's and VASP's mean charges of an element differed by 0.01 e in the median, and by about 0.3 e at most, in perchlorates, where our DFT code's match a calculation with all the electrons."}, "notes": ["A Bader charge is not an oxidation state: in a salt it's usually smaller, and in an alloy it also counts how the atoms share the space.", "Our own script averages the atoms' charges, and gives any maximum of the density on a bond between two like atoms of a non-metal or metalloid to those atoms.", "The values leave out spin–orbit coupling.", "The remaining notes are on the crystal's structure and ground state.", "Without spin–orbit coupling, the gap in r²SCAN of a halide of Tl or Pb is typically about 10% too narrow."], "values": {"mean_charges_e": {"Tl": 0.86, "Se": 1.99, "Cl": -0.48, "F": -0.69}, "mean_basin_volumes_Å3": {"Tl": 30.0, "Se": 10.6, "Cl": 27.7, "F": 15.3}}, "structure": {"cell": {"a": 6.624, "c": 8.526}, "sites": [["Tl", "4d", 0, 0.5, 0.25], ["Se", "2a", 0, 0, 0], ["Cl", "4e", 0, 0, 0.2869], ["F", "8h", 0.206, 0.206, 0]], "relaxed_in": "r²SCAN", "starting_structure": "a calculated one from the Alexandria database"}, "ground_state": {"method": "r²SCAN", "program": "our DFT code", "energy_above_hull_meV_per_atom": 67, "magnetic_order": "none"}, "run_times": {"this_property": ["Our DFT code, r²SCAN single point with Bader charges (9 atoms, 192 k-points): 10 s on 4 vCPUs (Intel Xeon)."]}}